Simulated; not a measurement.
{"formula": "Zr2Ru", "space_group": "I4/mmm", "property": "orbital make-up of the electronic states", "method": {"name": "r²SCAN, with Löwdin's projections of the states", "program": "our DFT code", "known_error": "In our tests on 61 crystals, our DFT code and VASP agreed within 0.05 eV on a centre and 1 point on a share nine times in ten, but another choice of orbitals often changes a share by 10 to 60% of itself, and typically moves a centre by 0.1 eV, or by 0.3 for an early metal's d and 0.7 for a metal's p."}, "notes": ["Our DFT code projects the states on free atoms' orbitals, made orthogonal by Löwdin's method, and our own script averages over energy, so counts and shares are approximate.", "A shell's centre is the mean energy of the middle 80% of its filled states, over all its element's atoms, and its marks are the means around their 10% and 90% points. Its count includes its share of the bonds, so a formally empty shell has one too.", "Energies are from the Fermi level, and states are counted down to −12 eV, or −17 for Zr 4d. A shell may have gaps between its marks, so its centre is a mean and needn't be a level. Weight in a distant band can pull a mark far out, and the centre too.", "Densities of states are of both spins, and are converged to about 5%, except beside narrow peaks and in dips. Those at the Fermi level are averaged over about 0.1 eV, so beside a steep edge they take in its tail.", "The rest of the states lies in shells that aren't named, such as most elements' outer s, or in no orbital, as between the atoms. Most metals' empty p shells aren't projected on, so their neighbours' counts and shares take in part of that weight."], "caution": "The crystal's structure or ground state is in some doubt; see the notes after the results.", "values": {"filled_shells": {"Zr 4d": {"electrons_per_atom": 3.0, "centre_eV": -1.81, "lower_mark_eV": -3.6, "upper_mark_eV": -0.3}, "Ru 4d": {"electrons_per_atom": 7.4, "centre_eV": -2.54, "lower_mark_eV": -3.7, "upper_mark_eV": -1.2}}, "states_at_the_fermi_level_per_eV_per_atom": 0.91, "mean_states_per_eV_per_atom_in_ranges_from_the_fermi_level": {"−1.5 to 0 eV": 0.95, "−0.3 to 0 eV": 0.98, "0 to 0.3 eV": 0.77, "0 to 1.5 eV": 0.66}, "shares_at_the_fermi_level_percent": {"Zr 4d": 59, "Ru 4d": 22, "the rest": 18}, "states_at_the_fermi_level_per_eV_per_atom_of_its_element": {"Zr 4d": 0.81, "Ru 4d": 0.61}}, "structure": {"cell": {"a": 3.289, "c": 10.577}, "sites": [["Zr", "4e", 0, 0, 0.3482], ["Ru", "2a", 0, 0, 0]], "relaxed_in": "r²SCAN", "starting_structure": "a calculated one from the Open Quantum Materials Database"}, "ground_state": {"method": "r²SCAN", "program": "our DFT code", "energy_above_hull_meV_per_atom": 41, "magnetic_order": "none"}, "notes_on_the_results": {"notes": ["Within 1.5 eV of the Fermi level the density of states, per eV and atom and averaged over about 0.1 eV, is highest (1.42) at −0.45 eV. It stays above half of that from −1.03 to +0.18 eV. Within 1.5 eV of the Fermi level it is lowest (0.38) at +0.65 eV.", "The remaining notes are on the crystal's structure and ground state.", "Another structure of this formula, one from Alexandria in space group P4/mmm, lies 19 meV per atom below the crystal."]}, "run_times": {"this_property": ["Our DFT code, r²SCAN single point with density of states (3 atoms, 11×11×11 k-mesh, 21×21×21 k-mesh for the density of states): 50 s on 4 vCPUs (Intel Xeon)."]}}